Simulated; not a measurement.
{"formula": "SiC", "space_group": "F-43m", "property": "a dopant's or impurity's charge states, levels and formation energy", "of": {"defect": "Cd on C's site"}, "series": ["Guests on C's site in SiC (F-43m)", "Cd on C's site in different crystals"], "results": {"r²SCAN": {"method": {"name": "r²SCAN supercell at one k-point, searched from several starting structures in PBEsol, corrected for its size, and set against HSE06's band edges, with the energies of the states that are stable or nearly so from a larger supercell of 144 atoms", "program": "VASP 6.6.1 for the supercells and the alignment of the band edges, and our DFT code for the host's permittivities, gap in HSE06 and competing phases, with our own scripts for the search, the relaxations and the size correction", "known_error": "As it's run here, against 16 measured levels of s and p elements on a site (12 in Si or Ge), this method was 0.09 eV off on average, or 7% of the gap (34% at worst), where guessing mid-gap is 31% off. That passed our mark. It gave no value for 2 more. The tests of the method as it's run here weren't blind: the calculation, and our rules for which values count, were refined after results on those cases had been seen, though nothing was fitted to them. Formation energies were checked only for 8 interstitial 3d metals in Si, and were 0.43 eV (16%) from measured ones on average, and mostly too low.", "formation_energies": "They are VASP's, all lowered by 0.12 eV, which is our DFT code's difference from it on single points at a charge of +3, each with its own elements. That is because VASP's PAW files here are lighter."}, "values": {"host_band_gap_in_HSE06_eV": 2.23, "stable_charges": [4, 3, 2, 1, 0], "further_charges_may_be_stable": true, "transition_levels": [{"charges": "+4/+3", "above_valence_band_eV": 0.64, "below_conduction_band_eV": 1.58}, {"charges": "+3/+2", "above_valence_band_eV": 1.15, "below_conduction_band_eV": 1.08}, {"charges": "+2/+1", "above_valence_band_eV": 1.4, "below_conduction_band_eV": 0.82}, {"charges": "+1/0", "above_valence_band_eV": 2.19, "below_conduction_band_eV": 0.04}], "formation_energy_with_fermi_level_at_valence_band_top_eV": {"+4": 3.98, "+3": 4.62, "+2": 5.77, "+1": 7.17, "0": 9.36, "-1": 12.05}, "formation_energy_with_fermi_level_in_mid_gap_eV": 7.96, "growth_for_these_energies": {"favours_the_defect": "most", "chemical_potentials_from_elements_at_0_K_eV": {"Cd": 0.0, "C": -0.59}, "in_equilibrium_with": ["elemental Cd", "elemental Si"]}, "unpaired_electrons": {"+4": 0, "+3": 1, "+2": null, "+1": null, "0": null}}, "bader_charges": {"method": "Bader's partition of r²SCAN's density in our DFT code, on VASP's structures and spins, in units of e. They are usually much smaller than formal charges.", "by_the_cell's_charge": {"+4": {"guest": 0.02, "atom_that_it_replaces": -2.89, "nearest_neighbours": [{"element": "Si", "count": 4, "mean_charge": 2.67, "in_the_perfect_crystal": 2.89}]}, "+3": {"guest": -0.01, "atom_that_it_replaces": -2.89, "nearest_neighbours": [{"element": "Si", "count": 4, "mean_charge": 2.57, "in_the_perfect_crystal": 2.89}, {"element": "C", "count": 1, "mean_charge": -2.85, "in_the_perfect_crystal": -2.89}]}, "+2": {"guest": -0.08, "atom_that_it_replaces": -2.89, "nearest_neighbours": [{"element": "Si", "count": 4, "mean_charge": 2.49, "in_the_perfect_crystal": 2.89}, {"element": "C", "count": 2, "mean_charge": -2.85, "in_the_perfect_crystal": -2.89}]}, "+1": {"guest": -0.64, "atom_that_it_replaces": -2.89, "nearest_neighbours": [{"element": "Si", "count": 4, "mean_charge": 2.45, "in_the_perfect_crystal": 2.89}]}, "0": {"guest": -0.68, "atom_that_it_replaces": -2.89, "nearest_neighbours": [{"element": "Si", "count": 4, "mean_charge": 2.37, "in_the_perfect_crystal": 2.89}]}}}, "second_code": {"method": "Our DFT code repeated the stable states in r²SCAN as single points on VASP's structures and spins, with its own PAW files and its own energies of the elements. It then searched each for a lower electronic state, with the spin free and the atoms held. The structures, the band edges, any change in a larger supercell and any hydrogen-like estimate are taken from the first calculation, so those aren't checked.", "levels_above_valence_band": {"(+4/+3)": {"VASP_eV": 0.64, "dft_eV": 0.68, "difference_as_percent_of_the_gap": 1.4}, "(+3/+2)": {"VASP_eV": 1.15, "dft_eV": 1.17, "difference_as_percent_of_the_gap": 1.0}, "(+2/+1)": {"VASP_eV": 1.4, "dft_eV": 1.43, "difference_as_percent_of_the_gap": 1.2}, "(+1/0)": {"VASP_eV": 2.19, "dft_eV": 2.19, "difference_as_percent_of_the_gap": 0.2}}, "formation_energy_from_the_elements_in_mid_gap": {"VASP_eV": 8.67, "dft_eV": 8.55, "difference_as_percent": -1.4}, "search_by_charge": {"+4": "It found no state more than 0.05 eV lower.", "+3": "It found no state more than 0.05 eV lower.", "+2": "It found no state more than 0.05 eV lower.", "+1": "It found no state more than 0.05 eV lower.", "0": "It found no state more than 0.05 eV lower."}}, "g0w0": {"method": "Our DFT code ran G₀W₀ from r²SCAN, without spin–orbit coupling, on the host's own cell, with a k-mesh of 6×6×6, and on the defect's closed shells, with the supercell's 72 sites and one k-point. A closed shell's quasiparticle gives the level with the atoms held, and our own code corrects that for the cell's size, taking its charge as a point. VASP's energy of the relaxation that follows is added where an electron leaves, and subtracted where one arrives. A level that takes several electrons at once is the mean of its steps. These levels weren't converged in the cell's size or checked against measurements, and a d or f level can depend strongly on the functional from which G₀W₀ starts.", "host's_gap_eV": 2.59, "levels": {"(+4/+3)": {"r²SCAN's_level_as_percent_of_HSE06's_gap": 29, "G₀W₀'s_level_above_its_valence_band_eV": 0.56, "as_percent_of_its_gap": 22, "steps": [{"from_charge": 4, "to_charge": 3, "G₀W₀'s_level_with_the_atoms_held_eV": 0.63, "r²SCAN's_relaxation_energy_eV": 0.28, "change_in_a_larger_supercell_eV": 0.21}]}, "(+3/+2)": {"r²SCAN's_level_as_percent_of_HSE06's_gap": 52, "doubt": "Our DFT code warned of this quasiparticle, or it mixes several of r²SCAN's orbitals.", "G₀W₀'s_level_above_its_valence_band_eV": 1.18, "as_percent_of_its_gap": 45, "steps": [{"from_charge": 2, "to_charge": 3, "G₀W₀'s_level_with_the_atoms_held_eV": 0.87, "r²SCAN's_relaxation_energy_eV": 0.21, "change_in_a_larger_supercell_eV": 0.1}]}}}}, "HSE06": {"method": {"name": "HSE06 supercell at one k-point, with the atoms relaxed from where r²SCAN left them after a search in PBEsol, and also from where the other hybrid did, and corrected for its size, with r²SCAN's changes of energy in a larger supercell of 144 atoms", "program": "Our DFT code, after the semilocal runs in VASP 6.6.1, with our own scripts for the search, the relaxations and the size correction", "known_error": "As it's run here, against 18 measured levels of s and p elements on a site (13 in Si or Ge), this method was 0.08 eV off on average, or 9% of the gap (36% at worst), and mostly too high, where guessing mid-gap is 32% off. That passed our mark. The tests of the method as it's run here weren't blind: the calculation, and our rules for which values count, were refined after results on those cases had been seen, though nothing was fitted to them."}, "values": {"host_band_gap_eV": 2.23, "stable_charges": [4, 3, 2, 1, 0], "further_charges_may_be_stable": true, "transition_levels": [{"charges": "+4/+3", "above_valence_band_eV": 0.61, "below_conduction_band_eV": 1.62}, {"charges": "+3/+2", "above_valence_band_eV": 1.05, "below_conduction_band_eV": 1.17}, {"charges": "+2/+1", "above_valence_band_eV": 1.31, "below_conduction_band_eV": 0.91}, {"charges": "+1/0", "above_valence_band_eV": 2.08, "below_conduction_band_eV": 0.15}]}}, "DD-RSH-CAM": {"method": {"name": "DD-RSH-CAM supercell at one k-point, with the atoms relaxed from where r²SCAN left them after a search in PBEsol, and corrected for its size, with r²SCAN's changes of energy in a larger supercell of 144 atoms", "program": "Our DFT code, after the semilocal runs in VASP 6.6.1, with our own scripts for the search, the relaxations and the size correction", "known_error": "As it's run here, against 16 measured levels of s and p elements on a site (13 in Si or Ge), this method was 0.10 eV off on average, or 10% of the gap (42% at worst), and mostly too high, where guessing mid-gap is 31% off. That passed our mark. It gave no value for 2 more. The tests of the method as it's run here weren't blind: the calculation, and our rules for which values count, were refined after results on those cases had been seen, though nothing was fitted to them."}, "values": {"host_band_gap_eV": 2.44, "stable_charges": [4, 3, 2, 1, 0], "further_charges_may_be_stable": true, "transition_levels": [{"charges": "+4/+3", "above_valence_band_eV": 0.74, "below_conduction_band_eV": 1.71}, {"charges": "+3/+2", "above_valence_band_eV": 1.19, "below_conduction_band_eV": 1.25}, {"charges": "+2/+1", "above_valence_band_eV": 1.54, "below_conduction_band_eV": 0.9}, {"charges": "+1/0", "above_valence_band_eV": 2.26, "below_conduction_band_eV": 0.18}], "capture_of_a_carrier": {"charge_before": 3, "captures": "electron", "zero_phonon_line_eV": 1.25, "relaxation_energy_eV": 0.16, "mean_phonon_energy_meV": null, "huang_rhys_factor": null, "classical_barrier_to_nonradiative_capture_eV": null, "emission_peak_if_radiative_eV": 1.09, "emission_width_at_300_K_eV": 0.21}}}}, "formation_energy_from_the_elements_in_mid_gap": {"about": "The guest comes from its element at 0 K, and any atom that it replaces returns to its own, so no compound limits their chemical potentials. The Fermi level is in the middle of HSE06's gap, and each method has its own lowest charge there. The elements have r²SCAN's structures and magnetic orders in each method, but for weak moments and moves worth under 0.05 eV, and any change that r²SCAN found in a larger supercell is added in each. Unless it's noted otherwise, the r²SCAN and rev-vdW-DF2 values are VASP's, shifted by our DFT code's difference from it on single points in r²SCAN. The HSE06 value comes from the same code and supercells as its levels, with no dispersion forces. The rev-vdW-DF2 value comes from single points in VASP on r²SCAN's structures and spins, at each charge within 0.5 eV of the lowest in r²SCAN. HSE06's and rev-vdW-DF2's formation energies haven't been checked against measurements. The charge in mid-gap is +3 in r²SCAN, +2 in HSE06, +2 in rev-vdW-DF2.", "r²SCAN": {"program": "VASP, shifted towards our DFT code", "charge": 3, "energy_eV": 8.55}, "HSE06": {"program": "our DFT code", "charge": 2, "energy_eV": 8.92, "by_charge_with_fermi_level_at_valence_band_top_eV": {"+4": 5.04, "+3": 5.64, "+2": 6.7, "+1": 8.01, "0": 10.09}}, "rev-vdW-DF2": {"program": "VASP, shifted towards our DFT code", "charge": 2, "energy_eV": 8.18}, "agreement": {"on_the_sign": "they agree", "spread_eV": 0.74, "spread_as_percent_of_the_mean_size": 9}}, "explaining_quantities": {"about": "These are for the first supercell, and the charges that came out stable, except those whose energy is only an estimate. Each functional relaxes from the last one's structure, and stops once it's predicted to gain under 8 meV more (16 in r²SCAN, after its first step), so distances may be a few hundredths of an Å off its own minimum, or still the last one's. One k-point can split bonds that should be equal, by as much as 6% for a soft centre in a narrow gap, and so a splitting of that size doesn't show a real distortion. A guest's move off its site may be false too. Orbitals are Kohn–Sham ones at the supercell's one k-point, which misses the band edges, and count from that functional's own valence-band top with no correction for the cell's charge, so they aren't transition levels. The nearest atoms needn't all be bonded.", "host_band_edges_on_r²SCAN's_structure_with_the_mean_potentials_aligned": {"r²SCAN": {"valence_band_top_eV": 0.0, "conduction_band_bottom_eV": 1.72}, "HSE06": {"valence_band_top_eV": -0.49, "conduction_band_bottom_eV": 1.74}}, "host_static_permittivity_in_r²SCAN_principal_values": [9.9, 9.9, 9.9], "r²SCAN": {"moments_and_shares": "within VASP's atomic spheres", "nearest_atoms_of_the_replaced_atom_Å": {"Si": [1.89, 1.89, 1.89, 1.89]}, "by_charge": {"+4": {"nearest_atoms_Å": {"Si": [2.39, 2.39, 2.39, 2.4]}, "guest_off_its_site_Å": 0.01, "largest_move_of_a_host_atom_Å": 0.52, "the_cell's_moment_μB": 0, "highest_filled_orbital": {"eV": -0.44, "percent_on_the_guest": 1}, "lowest_empty_orbital": {"eV": 1.33, "percent_on_the_guest": 20}}, "+3": {"nearest_atoms_Å": {"Si": [2.36, 2.39, 2.43, 2.44], "C": [2.86, 2.88]}, "guest_off_its_site_Å": 0.31, "largest_move_of_a_host_atom_Å": 0.77, "the_cell's_moment_μB": 1, "moment_on_the_guest_μB": 0.05, "highest_filled_orbital": {"eV": 0.92, "percent_on_the_guest": 12}, "lowest_empty_orbital": {"eV": 1.48, "percent_on_the_guest": 18}}, "+2": {"is_settled": false, "nearest_atoms_Å": {"Si": [2.36, 2.36, 2.45, 2.45], "C": [2.82, 2.85, 2.89]}, "guest_off_its_site_Å": 0.39, "largest_move_of_a_host_atom_Å": 0.74, "the_cell's_moment_μB": 0, "highest_filled_orbital": {"eV": 1.21, "percent_on_the_guest": 14}, "lowest_empty_orbital": {"eV": 1.81, "percent_on_the_guest": 23}}, "+1": {"is_settled": false, "nearest_atoms_Å": {"Si": [2.29, 2.29, 2.3, 2.3]}, "guest_off_its_site_Å": 0.01, "largest_move_of_a_host_atom_Å": 0.41, "the_cell's_moment_μB": 3, "moment_on_the_guest_μB": 0.42, "highest_filled_orbital": {"eV": 1.31, "percent_on_the_guest": 27}, "lowest_empty_orbital": {"eV": 1.85, "percent_on_the_guest": 21}}, "0": {"is_settled": false, "nearest_atoms_Å": {"Si": [2.29, 2.29, 2.3, 2.3]}, "guest_off_its_site_Å": 0.07, "largest_move_of_a_host_atom_Å": 0.44, "the_cell's_moment_μB": 2, "moment_on_the_guest_μB": 0.31, "highest_filled_orbital": {"eV": 1.64, "percent_on_the_guest": 22}, "lowest_empty_orbital": {"eV": 2.17, "percent_on_the_guest": 26}}}}, "HSE06": {"moments_and_shares": "Hirshfeld's and Voronoi's, in our DFT code", "nearest_atoms_of_the_replaced_atom_Å": {"Si": [1.89, 1.89, 1.89, 1.89]}, "by_charge": {"+4": {"nearest_atoms_Å": {"Si": [2.41, 2.42, 2.42, 2.42]}, "guest_off_its_site_Å": 0.01, "largest_move_of_a_host_atom_Å": 0.54, "the_cell's_moment_μB": 0, "highest_filled_orbital": {"eV": -0.42, "percent_on_the_guest": 2}, "lowest_empty_orbital": {"eV": 1.93, "percent_on_the_guest": 10}}, "+3": {"nearest_atoms_Å": {"Si": [2.36, 2.41, 2.46, 2.47], "C": [2.83, 2.85]}, "guest_off_its_site_Å": 0.35, "largest_move_of_a_host_atom_Å": 0.81, "the_cell's_moment_μB": 1, "moment_on_the_guest_μB": 0.08, "highest_filled_orbital": {"eV": 1.23, "percent_on_the_guest": 7}, "lowest_empty_orbital": {"eV": 2.05, "percent_on_the_guest": 8}}, "+2": {"nearest_atoms_Å": {"Si": [2.35, 2.36, 2.47, 2.48], "C": [2.8, 2.82, 2.9]}, "guest_off_its_site_Å": 0.41, "largest_move_of_a_host_atom_Å": 0.75, "the_cell's_moment_μB": 0, "highest_filled_orbital": {"eV": 1.49, "percent_on_the_guest": 9}, "lowest_empty_orbital": {"eV": 2.45, "percent_on_the_guest": 15}}, "+1": {"nearest_atoms_Å": {"Si": [2.31, 2.31, 2.32, 2.32]}, "guest_off_its_site_Å": 0.01, "largest_move_of_a_host_atom_Å": 0.44, "the_cell's_moment_μB": 3, "moment_on_the_guest_μB": 0.61, "highest_filled_orbital": {"eV": 1.49, "percent_on_the_guest": 19}, "lowest_empty_orbital": {"eV": 2.39, "percent_on_the_guest": 10}}, "0": {"nearest_atoms_Å": {"Si": [2.29, 2.29, 2.31, 2.32]}, "guest_off_its_site_Å": 0.08, "largest_move_of_a_host_atom_Å": 0.45, "the_cell's_moment_μB": 2, "moment_on_the_guest_μB": 0.46, "highest_filled_orbital": {"eV": 1.84, "percent_on_the_guest": 13}, "lowest_empty_orbital": {"eV": 2.74, "percent_on_the_guest": 15}}}}, "DD-RSH-CAM": {"moments_and_shares": "Hirshfeld's and Voronoi's, in our DFT code", "nearest_atoms_of_the_replaced_atom_Å": {"Si": [1.89, 1.89, 1.89, 1.89]}, "by_charge": {"+4": {"nearest_atoms_Å": {"Si": [2.42, 2.42, 2.42, 2.43]}, "guest_off_its_site_Å": 0.01, "largest_move_of_a_host_atom_Å": 0.55, "the_cell's_moment_μB": 0, "highest_filled_orbital": {"eV": -0.43, "percent_on_the_guest": 2}, "lowest_empty_orbital": {"eV": 2.21, "percent_on_the_guest": 9}}, "+3": {"nearest_atoms_Å": {"Si": [2.37, 2.43, 2.47, 2.48], "C": [2.82, 2.85, 2.96]}, "guest_off_its_site_Å": 0.35, "largest_move_of_a_host_atom_Å": 0.82, "the_cell's_moment_μB": 1, "moment_on_the_guest_μB": 0.07, "highest_filled_orbital": {"eV": 1.21, "percent_on_the_guest": 6}, "lowest_empty_orbital": {"eV": 2.32, "percent_on_the_guest": 7}}, "+2": {"nearest_atoms_Å": {"Si": [2.37, 2.38, 2.49, 2.5], "C": [2.79, 2.82, 2.89]}, "guest_off_its_site_Å": 0.41, "largest_move_of_a_host_atom_Å": 0.78, "the_cell's_moment_μB": 0, "highest_filled_orbital": {"eV": 1.47, "percent_on_the_guest": 8}, "lowest_empty_orbital": {"eV": 2.76, "percent_on_the_guest": 14}}, "+1": {"nearest_atoms_Å": {"Si": [2.35, 2.36, 2.37, 2.43], "C": [2.82]}, "guest_off_its_site_Å": 0.31, "largest_move_of_a_host_atom_Å": 0.72, "the_cell's_moment_μB": 1, "moment_on_the_guest_μB": 0.21, "highest_filled_orbital": {"eV": 1.61, "percent_on_the_guest": 15}, "lowest_empty_orbital": {"eV": 2.85, "percent_on_the_guest": 15}}, "0": {"nearest_atoms_Å": {"Si": [2.31, 2.31, 2.33, 2.33]}, "guest_off_its_site_Å": 0.08, "largest_move_of_a_host_atom_Å": 0.47, "the_cell's_moment_μB": 2, "moment_on_the_guest_μB": 0.45, "highest_filled_orbital": {"eV": 1.84, "percent_on_the_guest": 11}, "lowest_empty_orbital": {"eV": 3.02, "percent_on_the_guest": 13}}}}}, "structure": {"host": {"relaxed_in": "r²SCAN", "relaxed_by": "our DFT code", "cell": {"a": 4.357}, "sites": [["Si", "4a", 0, 0, 0], ["C", "4c", 0.25, 0.25, 0.25]], "starting_structure": "a measured one from the Crystallography Open Database"}, "defect_in_r²SCAN": {"supercell_vectors_Å": [[0.0, -4.357, 8.713], [8.713, 0.0, 4.357], [-4.357, 8.713, 0.0]], "the_16_nearest_atoms_from_the_guest_by_charge_Å": {"+4": [["Si", 1.38, -1.39, 1.37], ["Si", -1.39, 1.38, 1.38], ["Si", 1.38, 1.37, -1.39], ["Si", -1.38, -1.39, -1.39], ["C", 0.02, 2.19, 2.19], ["C", 2.21, 2.19, 0.0], ["C", -2.2, -0.02, 2.2], ["C", -2.2, 2.2, -0.02], ["C", 2.21, 0.0, 2.2], ["C", -0.01, 2.2, -2.22], ["C", -2.2, -2.21, 0.0], ["C", -0.01, -2.22, 2.2], ["C", 2.21, -0.02, -2.21], ["C", -2.21, 0.0, -2.21], ["C", 2.21, -2.22, -0.02], ["C", 0.01, -2.22, -2.21]], "+3": [["Si", 1.4, 1.26, -1.42], ["Si", -1.52, 1.07, 1.49], ["Si", -1.46, -1.57, -1.16], ["Si", 1.16, -1.58, 1.45], ["C", 2.08, 1.96, 0.15], ["C", -0.17, 1.96, -2.1], ["C", 2.1, -0.28, -2.12], ["C", -0.13, 1.95, 2.32], ["C", -2.36, 1.96, 0.12], ["C", 2.05, -0.24, 2.31], ["C", -2.34, -0.24, -2.07], ["C", 2.05, -2.45, 0.11], ["C", -0.14, -2.45, -2.07], ["C", -2.38, -0.27, 2.36], ["C", -0.17, -2.46, 2.33], ["Si", 0.95, 3.03, 1.21]], "+2, not settled": [["Si", 1.46, 1.09, -1.5], ["Si", -1.54, 1.0, 1.48], ["Si", -1.35, -1.65, -1.21], ["Si", 1.2, -1.69, 1.32], ["C", 2.15, 1.83, 0.07], ["C", -0.11, 1.83, -2.18], ["C", -0.06, 1.83, 2.24], ["C", -2.32, 1.85, 0.02], ["C", 2.11, -0.37, 2.22], ["C", 2.19, -0.42, -2.23], ["C", -2.27, -0.37, -2.15], ["Si", 1.02, 2.9, 1.13], ["Si", -1.18, 2.91, -1.05], ["C", -2.35, -0.41, 2.3], ["C", 2.12, -2.59, 0.02], ["C", -0.08, -2.57, -2.15]], "+1, not settled": [["Si", 1.32, -1.32, 1.33], ["Si", 1.31, 1.34, -1.33], ["Si", -1.32, 1.34, 1.31], ["Si", -1.34, -1.31, -1.33], ["C", 2.21, -0.01, -2.24], ["C", -2.23, 0.01, 2.23], ["C", 2.23, -2.24, -0.01], ["C", 2.24, 0.01, 2.23], ["C", 2.23, 2.23, 0.0], ["C", -2.24, -2.22, 0.0], ["C", 0.01, 2.25, 2.22], ["C", -0.01, -2.24, -2.23], ["C", -0.02, -2.23, 2.24], ["C", -2.24, 2.25, -0.02], ["C", -0.02, 2.24, -2.25], ["C", -2.25, 0.01, -2.25]], "0, not settled": [["Si", -1.36, 1.26, 1.33], ["Si", 1.33, 1.26, -1.36], ["Si", -1.32, -1.36, -1.3], ["Si", 1.29, -1.39, 1.3], ["C", 0.0, 2.17, 2.22], ["C", 2.23, 2.16, 0.0], ["C", -0.03, 2.17, -2.26], ["C", 2.22, -0.06, 2.22], ["C", -2.27, 2.18, -0.03], ["C", 2.23, -0.1, -2.27], ["C", -2.26, -0.07, -2.25], ["C", -2.27, -0.08, 2.24], ["C", -0.03, -2.31, 2.23], ["C", 2.22, -2.32, -0.02], ["C", -0.03, -2.31, -2.23], ["C", -2.26, -2.3, -0.01]]}}}, "notes": {"on all the methods": ["Charges from +4 to −2 were calculated, in a supercell of 72 atoms whose images lie 9.7 Å apart. There, at one mean-value k-point, away from Γ, VASP relaxed 60 defect structures with PBEsol, and then, with r²SCAN, the best at each charge that the defect held. A relaxation stops, often at its first step in the second functional, once it is predicted to gain under 4 meV more in the first or 8 meV in the second (16 after its first step), and that gain is counted. One that runs out of steps may have up to 50 meV left. The size correction (after Kumagai and Oba) uses a static permittivity of 9.9. Of the structures in PBEsol, 32 began from random distortions, at charges of +4, +3, +2, +1, 0 and −1. Where PBEsol left other forms near the best there, the lowest few were relaxed in r²SCAN too. Last, three in PBEsol began from the best structure of a nearby charge. That stage found no clearly lower state that is counted. Since the first supercell's size can decide between close structures, one more of them, at a charge of 0, was relaxed in r²SCAN in a larger one too. No clearly lower state came of that.", "No charge more positive than +4 was calculated, though it may reach one, so a level may be missing, and the formation energy too high.", "Only the nearest neighbours are listed, so longer bonds may be left out.", "Every value leaves out spin–orbit coupling, which in r²SCAN hardly changes the host's gap.", "The host was relaxed with its symmetry kept. On a coarser k-mesh that both codes took, VASP's gap with the supercell's PAW files differs from our DFT code's in HSE06 by +0.004 eV (+0.2%), and in DD-RSH-CAM by +0.025 eV (+1.0%).", "DD-RSH-CAM's share of exact exchange comes from the electronic permittivity in r²SCAN, and wasn't made self-consistent. Fitted to the screening in the random-phase approximation on r²SCAN's bands, its inverse range is 1.45 Å⁻¹.", "The search can still miss a lower structure. In 91 settled defects of a random sample, twelve further random starting structures at each charge that they held lowered the least energy at some Fermi level by over 0.1 eV in 11, in r²SCAN's first supercell. The median of those falls was 0.4 eV (17% of the gap), and the largest 1.9 eV. Counting unstable charges too, 27 of 424 states fell by over 0.1 eV. This record's values include no such further random structures.", "To scale any error here, 0.1 eV is 4.5% of this crystal's gap in HSE06. The tests and other runs of ours that the methods' notes cite mostly used earlier builds of the programs."], "on r²SCAN": ["Aligned by the mean electrostatic potential, HSE06's valence-band top lies 0.49 eV below r²SCAN's, and its conduction-band bottom 0.01 eV above r²SCAN's, whose gap is 1.72 eV with the supercell's settings. Unless it is said below, a deep level stays put while those edges move, so its depth changes by that edge's shift.", "With r²SCAN, VASP also relaxed the states that are stable or nearly so in a larger supercell, of 144 atoms whose images lie 12.7 Å apart, and corrected them likewise. That changed their energies by −0.31 eV at +4, −0.10 eV at +3, 0.00 eV at +2, −0.10 eV at +1 and +0.02 eV at 0. The results include those changes, while the structures and the relaxation that follows a capture are the first cell's. Any other charge takes the change of the nearest one that was repeated. Counting from the valence-band top, the first cell alone gave (+4/+3) at 0.44 eV; (+3/+2) at 1.05 eV; (+2/+1) at 1.50 eV; (+1/0) at 2.07 eV. A still larger cell might move (+4/+3), (+2/+1) and (+1/0) by up to as much again, either way.", "No negative state was found to be stable in the gap (though the crossing (0/−1) lies only 0.46 eV inside the conduction band).", "At a charge of 0, with two unpaired electrons and 52% of the atoms' spin on one Cd and two Si, it has 4 Si at 2.29 Å, where C had 4 Si at 1.89 Å. At a charge of +1, with three unpaired electrons, it has 4 Si at 2.29 Å, where C had 4 Si at 1.89 Å. At a charge of +2, it has 4 Si at 2.36 to 2.45 Å and 2 C at 2.82 to 2.85 Å, where C had 4 Si at 1.89 Å, and lies 0.4 Å off the site, and 2 Si atoms have moved 0.6 to 0.7 Å away from the defect's site. At a charge of +3, with one unpaired electron and 34% of the atoms' spin on one Si, it has 4 Si at 2.36 to 2.44 Å and 1 C at 2.86 Å, where C had 4 Si at 1.89 Å, and lies 0.3 Å off the site, and one Si atom has moved 0.8 Å away from the defect's site. At a charge of +4, it has 4 Si at 2.39 Å, where C had 4 Si at 1.89 Å.", "The atoms then move, by 1.9 amu^½ Å in mass-weighted distance, and give 0.21 eV to phonons, so the emission peaks at 0.94 eV. Of that relaxation, 0.08 eV is the correction for the cell's size, mostly for the ions' polarisation beyond it. The motion and its forces are only those within the cell. By the forces that set off that motion, the phonons' mean energy is 69 meV. That makes the band 0.28 eV wide at half its height in the cold, and 0.31 eV at 300 K. The two states' parabolas cross 1.0 eV up, which is the classical barrier to capture without light. Any error in HSE06's gap passes into these energies. Stiff modes rule the phonons' mean energy, and far softer ones the atoms' motion, so that Huang–Rhys factor can't be trusted. In our tests of an earlier version of this method in GaN, emission peaks were 0.15 to 0.9 eV too low, or 4 to 26% of its gap.", "The spin isn't settled, since in the first supercell, with two unpaired electrons the charge of +2 lies only about 0.02 eV higher than with none; and with one unpaired electron the charge of +1 lies only about 0.02 eV higher than with three; and with no unpaired electrons the charge of 0 lies only about 0.05 eV higher than with two. No sure result came of the search for a distortion that traps an electron at a charge of +2, so a lower state at a charge of +1 may have been missed.", "These further numbers aren't settled. At a charge of +1 the search for a trapped electron found one that is bound by 0.96 eV, but its level reached the gap's other edge, where this method can't follow it. The distortion that traps the electron costs 0.26 eV, so that its light would peak at 1.01 eV.", "With the Fermi level at the valence-band top, the formation energy is 15.25 eV at a charge of −2. By these runs that charge is never stable, and in a larger cell the defect may not keep it.", "The supercell's shape and volume were held, and the strain around this Cd reaches its images, so the formation energies may be too high or too low.", "The size correction reaches 3.4 eV in the first supercell, so the energy at a charge of +4 and +3 is less sure.", "The chemical potentials rest on energies at 0 K in r²SCAN, by our DFT code, of the elements, the host and any competing phases, each relaxed within its symmetry and searched for lower magnetic states in small cells. Those phases were picked from lists of known and predicted crystals by earlier calculations and learned potentials' estimates, so one may have been missed. Unmeasured cells that seem to be only the host with a little of the guest weren't counted."], "on HSE06": ["Our DFT code then relaxed the perfect cell and twelve of the defect's structures in HSE06, on the same lattice. The perfect cell's atoms hardly moved. The valence-band top is the perfect cell's highest level, moved by HSE06's step from its k-point to the true top, and the gap of 2.2 eV is HSE06's by our DFT code.", "At each structure's end our DFT code searched for a lower electronic state, with the net spin free. The atoms were held in that search, so it can miss a state that is lower only once they have moved. For the states that count it found none more than 0.03 eV lower.", "At a charge of +1 the defect was also relaxed from the structure and spin that it has in DD-RSH-CAM, which gave no clearly lower state that it holds tightly.", "With r²SCAN, VASP also relaxed the states that are stable or nearly so in a larger supercell, of 144 atoms whose images lie 12.7 Å apart, and corrected them likewise. That changed their energies by −0.31 eV at +4, −0.10 eV at +3, 0.00 eV at +2, −0.10 eV at +1 and +0.02 eV at 0. HSE06 wasn't run in that cell, and its energies at those charges are given the same changes. A still larger cell might move a level by up to as much again, either way. Any other charge takes the change of the nearest one that was repeated.", "No negative state was found to be stable in the gap (though the crossing (0/−1) lies only 0.32 eV inside the conduction band).", "At a charge of 0, with two unpaired electrons and 46% of the atoms' spin on one Cd and two Si, it has 4 Si at 2.29 to 2.32 Å, where C had 4 Si at 1.89 Å. At a charge of +1, with three unpaired electrons, it has 4 Si at 2.32 Å, where C had 4 Si at 1.89 Å. At a charge of +2, it has 4 Si at 2.35 to 2.48 Å and 2 C at 2.81 Å, where C had 4 Si at 1.89 Å, and lies 0.4 Å off the site, and 2 Si atoms have moved 0.6 to 0.8 Å away from the defect's site. At a charge of +3, with one unpaired electron, it has 4 Si at 2.36 to 2.47 Å and 2 C at 2.84 Å, where C had 4 Si at 1.89 Å, and lies 0.4 Å off the site, and one Si atom has moved 0.8 Å away from the defect's site. At a charge of +4, it has 4 Si at 2.42 Å, where C had 4 Si at 1.89 Å.", "The defect's own relaxation in HSE06 gained 0.02 eV at +4, 0.03 eV at +3, 0.03 eV at +2, 0.02 eV at +1, 0.01 eV at 0, 0.02 eV at −1 and 0.01 eV at −2.", "The atoms then move, by 1.9 amu^½ Å in mass-weighted distance, and give 0.18 eV to phonons, so the emission peaks at 1.00 eV. Of that relaxation, 0.10 eV is the correction for the cell's size, mostly for the ions' polarisation beyond it. The motion and its forces are only those within the cell. By the forces that set off that motion, the phonons' mean energy is 82 meV. That makes the band 0.28 eV wide at half its height in the cold, and 0.30 eV at 300 K. The two states' parabolas cross 1.4 eV up, which is the classical barrier to capture without light. Any error in HSE06's gap passes into these energies. Stiff modes rule the phonons' mean energy, and far softer ones the atoms' motion, so that Huang–Rhys factor can't be trusted. This hybrid's light, as it's calculated here, wasn't checked against measurement.", "No sure result came of the search for a distortion that traps an electron at a charge of +2, so a lower state at a charge of +1 may have been missed."], "on DD-RSH-CAM": ["Our DFT code then relaxed the perfect cell and eleven of the defect's structures in DD-RSH-CAM, on the same lattice. The perfect cell's atoms hardly moved. The valence-band top is the perfect cell's highest level, moved by DD-RSH-CAM's step from its k-point to the true top, and the gap of 2.4 eV is DD-RSH-CAM's by our DFT code. DD-RSH-CAM's share of exact exchange falls from 100% at short range to 15% at long range, which is the inverse of the crystal's electronic permittivity, and is half way between at 0.3 Å.", "At each structure's end our DFT code searched for a lower electronic state, with the net spin free. The atoms were held in that search, so it can miss a state that is lower only once they have moved. For the states that count it found none more than 0.03 eV lower.", "With r²SCAN, VASP also relaxed the states that are stable or nearly so in a larger supercell, of 144 atoms whose images lie 12.7 Å apart, and corrected them likewise. That changed their energies by −0.31 eV at +4, −0.10 eV at +3, 0.00 eV at +2, −0.10 eV at +1 and +0.02 eV at 0. DD-RSH-CAM wasn't run in that cell, and its energies at those charges are given the same changes. A still larger cell might move a level by up to as much again, either way. Any other charge takes the change of the nearest one that was repeated.", "As the Fermi level rises through the gap, the defect's charge goes from +4 to +3, then +2, then +1, then 0. (+4/+3) lies 0.74 eV above the valence-band top and 1.71 eV below the conduction-band bottom. (+3/+2) lies 1.19 eV above the valence-band top and 1.25 eV below the conduction-band bottom. (+2/+1) lies 1.54 eV above the valence-band top and 0.90 eV below the conduction-band bottom. (+1/0) lies 2.26 eV above the valence-band top and 0.18 eV below the conduction-band bottom. No negative state was found to be stable in the gap (though the crossing (0/−1) lies only 0.27 eV inside the conduction band).", "That puts (+4/+3) 1.58 eV, (+3/+2) 1.08 eV, (+2/+1) 0.82 eV and (+1/0) 0.04 eV below HSE06's conduction-band bottom.", "At a charge of 0, with two unpaired electrons and 45% of the atoms' spin on one Cd and two Si, it has 4 Si at 2.32 Å, where C had 4 Si at 1.89 Å. At a charge of +1, with one unpaired electron and 42% of the atoms' spin on one Si and one Cd, it has 4 Si at 2.35 to 2.43 Å and 1 C at 2.82 Å, where C had 4 Si at 1.89 Å, and lies 0.3 Å off the site, and one Si atom has moved 0.7 Å away from the defect's site. At a charge of +2, it has 4 Si at 2.37 to 2.50 Å and 2 C at 2.81 Å, where C had 4 Si at 1.89 Å, and lies 0.4 Å off the site, and 2 Si atoms have moved 0.6 to 0.8 Å away from the defect's site. At a charge of +3, with one unpaired electron, it has 4 Si at 2.37 to 2.48 Å and 2 C at 2.83 Å, where C had 4 Si at 1.89 Å, and lies 0.4 Å off the site, and one Si atom has moved 0.8 Å away from the defect's site. At a charge of +4, it has 4 Si at 2.42 Å, where C had 4 Si at 1.89 Å.", "The defect's own relaxation in DD-RSH-CAM gained 0.03 eV at +4, 0.05 eV at +3, 0.03 eV at +2, 0.03 eV at +1, 0.02 eV at 0, 0.03 eV at −1 and 0.03 eV at −2.", "At a charge of +3 the defect can capture an electron from the conduction-band bottom, which frees 1.25 eV. The atoms then move, by 2.0 amu^½ Å in mass-weighted distance, and give 0.16 eV to phonons, so the emission peaks at 1.09 eV. Of that relaxation, 0.09 eV is the correction for the cell's size, mostly for the ions' polarisation beyond it. The motion and its forces are only those within the cell. They relax too little within the cell for the phonons' energy to be told from noise, but by a classical estimate the band is 0.21 eV wide at half its height at 300 K. As it came, that energy is 88 meV, for a Huang–Rhys factor of 1.8, which is only for information. The two states' parabolas cross 1.9 eV up, which is the classical barrier to capture without light. Any error in DD-RSH-CAM's gap passes into these energies. With so little relaxation the barrier can't be told from noise either. This hybrid's light, as it's calculated here, wasn't checked against measurement.", "No sure result came of the search for a distortion that traps an electron at a charge of +2, so a lower state at a charge of +1 may have been missed."]}, "run_times": ["HSE06 single point, with a search for lower states, in our DFT code (72 atoms): 85 s on 8 vCPUs (AMD EPYC).", "HSE06 relaxation, with a search for lower states, in our DFT code, 4 runs (72 atoms): 34 to 500 s each on 8 vCPUs (AMD EPYC, Intel Xeon).", "HSE06 band edges of the host in our DFT code (2 atoms): 5 s on 16 vCPUs (AMD EPYC).", "HSE06 relaxation, with a search for lower states, in our DFT code, 9 runs (72 atoms): 12 to 27 s each on one H200.", "DD-RSH-CAM single point, with a search for lower states, in our DFT code (72 atoms): 107 s on 8 vCPUs (AMD EPYC).", "DD-RSH-CAM relaxation, with a search for lower states, in our DFT code, 2 runs (72 atoms): 48 to 589 s each on 8 vCPUs (AMD EPYC, Intel Xeon).", "DD-RSH-CAM band edges of the host in our DFT code (2 atoms): 7 s on 16 vCPUs (AMD EPYC).", "DD-RSH-CAM relaxation, with a search for lower states, in our DFT code, 10 runs (72 atoms): 16 to 64 s each on one H200.", "HSE06 single point, with a search for lower states, in our DFT code (72 atoms): 10 s on one H200.", "DD-RSH-CAM single point, with a search for lower states, in our DFT code (72 atoms): 13 s on one H200.", "HSE06 single point of a reference in our DFT code, 2 runs (2 to 4 atoms): 16 to 35 s each on 8 vCPUs (AMD EPYC).", "r²SCAN single point, with a search for lower states, in our DFT code, 6 runs (72 atoms): 26 to 88 s each on 8 vCPUs (AMD EPYC, Intel Xeon).", "r²SCAN single point of a reference in our DFT code, 2 runs (2 to 4 atoms): 4 to 5 s each on 8 vCPUs (AMD EPYC).", "G₀W₀ of the host in our DFT code (2 atoms): 5 s on 16 vCPUs (AMD EPYC).", "G₀W₀ of a doped supercell in our DFT code, 2 runs (72 atoms): 21 to 26 s each on 16 vCPUs (AMD EPYC)."]}